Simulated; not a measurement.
{"formula": "LiGaTe2", "space_group": "I-42d", "property": "the gap and the moments in a hybrid functional", "method": {"name": "a hybrid functional, starting from the crystal as relaxed in r²SCAN+rVV10", "program": "dft", "settings": {"hybrid": "r2SCAN0"}, "run_in": "r²SCAN0", "as_run": ["The DFT code calculated the crystal as relaxed in r²SCAN+rVV10, with no atom moved, in r²SCAN0, which has 25% exact exchange at every range, with the rest of exchange and correlation from r²SCAN."], "in_general": "Bands and any moments are made self-consistent in the hybrid from the ground state's magnetic order, with atoms held and without spin–orbit coupling. The less a crystal screens, the more exact exchange it needs. In our tests against 125 nonmagnetic solids' measured gaps, HSE06 was mostly nearer where PBE0 gave under 5 eV, which averaged 0.5 too wide. PBE0 was nearer above. Beyond 6.5 eV both fell short. The DFT code gives the levels and the moments, and our own scripts find the band edges among them.", "caveats": ["Spin–orbit coupling, which is left out, may narrow this gap. In our tests on 257 tellurides, pooled over methods from PBE and r²SCAN to hybrids and G₀W₀, it took 0.2 eV off the gap in the median, and up to 0.6."]}, "notes": ["The DFT code calculated the crystal as relaxed in r²SCAN+rVV10, with no atom moved, in r²SCAN0, which has 25% exact exchange at every range, with the rest of exchange and correlation from r²SCAN."], "structure": {"cell": {"a": 6.335, "c": 11.754}, "sites": [["Li", "4a", 0, 0, 0], ["Ga", "4b", 0, 0, 0.5], ["Te", "8d", 0.2654, 0.25, 0.125]], "relaxed_in": "r²SCAN+rVV10", "starting_structure": "a calculated one from the Materials Project"}, "values": {"band_gap_by_r²SCAN0_in_eV": 3.33}, "notes_on_the_results": {"notes": ["Band gap (r²SCAN0): 3.33 eV, indirect, from Γ to the zone-boundary point k = (0, 0, 1). The least direct gap is 3.54 eV, at Γ. Spin–orbit coupling, which is left out, may narrow this gap. In our tests on 257 tellurides, pooled over methods from PBE and r²SCAN to hybrids and G₀W₀, it took 0.2 eV off the gap in the median, and up to 0.6. r²SCAN+rVV10's own gap is 2.02 eV, and its least direct gap is 2.23 eV. Here k is in the reciprocal axes of the conventional cell."]}, "run_times": {"this_calculation": ["r²SCAN0 single point with band energies (8 atoms, 75 k-points, bands at 4 k-points): 47 s on 16 vCPUs (AMD EPYC)."]}}